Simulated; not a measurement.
{"material": "amorphous SiO₂/largely crystalline HfO₂ with an oxide layer of 50% Dy and 50% Mg", "family": "dipole layers between amorphous silica and largely crystalline hafnia", "design": {"dopant": "Mg", "codopant": "Dy", "share": 50}, "added_cations_1e14_per_cm2": {"Dy": 3.63, "Mg": 3.63}, "method": "Learned potentials made this structure. NEP89 quenched the two films, and PET-MAD relaxed them, and then, with every mass set to 25 u, melted the middle of the stack at 5000 K, held it at 3200 K for 4.5 ps, cooled it to 1400 K in 9 ps and then to 100 K, and relaxed it. r²SCAN in our DFT code at 500 eV (PAW, Γ point, dipole correction) then relaxed it for up to 12 steps, towards 0.12 eV/Å. Atoms tagged 0 stayed where the potentials put them, and those tagged 2 moved as one body. The undoped stacks' and crystalline oxides' values were calculated beforehand in our DFT code, with the same PAW files. A threshold shift is the vacuum step of a blank, which is the same stack with a layer of HfO₂, less this stack's. The learned potential is poor for open 4f shells, so it melted Y in place of Dy, and only the DFT relaxation tells the two apart. There Dy is trivalent, with its 4f electrons held in the core, so their levels are left out of the gap.", "check_against_measurements": "This method missed its check: for six elements, differences between mean shifts were 0.32 V off, where 0.25 was allowed and predicting no change gives 0.44. That supports a large change's direction, and not its size. The other quantities are unchecked. Measured with Dy alone, in other stacks: about −0.25 V from a 1 nm cap, of which an unknown share reached the interface (Van Elshocht et al., Journal of Vacuum Science and Technology B 27, 209, 2009).", "limits": "There is no silicon channel, gate metal or fixed charge, and the layer was put at the interface by hand. The potentials have no explicit long-range electrostatics. PET-MAD's energies favour large dipoles more than r²SCAN's do, so it probably exaggerates differences between layers. The slab's free faces can set its gap. The melt's height is fixed by an assumed volume for each oxide, which the added thickness mostly repeats.", "note": "This is one small glass. Its step scatters from glass to glass by 0.6 to 1.2 V, depending on the layer, so only the mean of many is a prediction. A state's shares are as our DFT code divides it among the atoms, and another division would give other shares.", "caution": "Some of these results are doubtful; see the notes after them.", "zero_of_the_shifts": "The blank only adds HfO₂ to HfO₂, which should shift nothing, yet its vacuum step lies 0.26 ± 0.05 V from that of the stack with no layer, for an unknown cause. So the zero of these shifts is unsure by about that much, and those from the blank were mostly more negative than the measured ones.", "threshold_shift_of_all_cells_V": {"mean": -0.388, "standard_error": 0.078, "cells": 128, "mean_from_the_stack_with_no_layer": -0.124}, "r2SCAN": {"vacuum_step_hafnia_less_silica_eV": -0.404, "slab_gap_eV": 4.204, "highest_filled_state_shares": {"Si": 0.0, "O": 0.96, "Hf": 0.04, "Mg": 0.0, "Dy": 0.0}, "lowest_empty_state_shares": {"Si": 0.07, "O": 0.63, "Hf": 0.12, "Mg": 0.07, "Dy": 0.11}, "threshold_shift_V": -1.0, "largest_force_left_eV_per_angstrom": 0.111, "dopants": {"Dy": {"effective_coordination_number": 5.13, "oxygen_bond_angstrom": 2.253, "share_of_its_oxygens_on_Si": 0.44, "share_of_its_oxygens_on_Hf": 0.72}, "Mg": {"effective_coordination_number": 4.17, "oxygen_bond_angstrom": 2.007, "share_of_its_oxygens_on_Si": 0.44, "share_of_its_oxygens_on_Hf": 0.72}}, "Si_O_Si_bridges": 41, "oxygens_on_one_Si": 14, "O_O_bonds": 0}, "structure_from_the_learned_potentials": {"cell_angstrom": [10.5, 10.5, 29.0], "elements": "Si O Si O O Si Si O Si O O O O Si O Si O O O O Si O Si O O Si Si Si O O O O Si O O Si O O O Si O O O Si O Si O O O O O O O Si Si O O O O O O O Si Si Si O Si O O Si O O O Hf O O O Hf Hf O Hf O O O O O O O O O O Hf O O O Hf O O O Hf O O O O O Hf O O O Hf O Hf O Hf Hf O Hf O O O O O Hf Hf O Hf Hf O O O Hf O Hf Hf O O Hf O O O Hf O Hf Hf O O Mg Dy Mg O Dy O O O Dy O Dy O Mg O O Mg", "tags": "000011000110111111111010000111101010110101001101010011001110000000001100122111212212122122211111112122112221221221221211122211112212211221222111111111111111111111", "positions_angstrom": [[4.75, 7.036, 8.808], [2.42, 5.132, 6.063], [0.911, 1.338, 6.328], [9.968, 1.146, 5.558], [7.144, 0.227, 12.713], [7.15, 5.516, 9.39], [4.015, 5.354, 6.44], [6.361, 6.863, 9.018], [9.177, 10.267, 5.992], [10.079, 7.467, 9.84], [4.891, 0.987, 11.92], [8.077, 5.046, 8.161], [3.264, 9.679, 17.716], [3.846, 0.368, 10.827], [6.104, 4.4, 9.904], [9.761, 6.089, 10.656], [2.352, 4.909, 10.684], [2.48, 4.288, 13.257], [4.436, 0.685, 9.366], [1.904, 8.496, 10.171], [1.483, 4.936, 9.346], [4.184, 5.686, 8.049], [3.134, 7.998, 11.153], [8.884, 2.545, 8.273], [4.571, 6.675, 5.652], [6.017, 2.934, 6.415], [1.333, 4.062, 6.656], [6.536, 1.277, 11.71], [3.03, 7.215, 12.548], [5.679, 5.296, 12.293], [3.795, 5.524, 15.232], [9.097, 10.41, 7.632], [0.823, 1.182, 11.228], [2.568, 8.235, 5.671], [4.102, 3.303, 11.364], [8.727, 3.839, 7.3], [10.084, 6.011, 12.224], [6.864, 1.143, 10.08], [7.56, 3.459, 6.211], [2.576, 3.724, 11.764], [10.188, 4.301, 6.663], [6.663, 2.905, 11.974], [1.618, 2.688, 5.822], [0.97, 7.788, 9.024], [1.731, 6.392, 8.745], [8.785, 2.99, 15.02], [4.386, 8.223, 7.748], [0.423, 0.484, 12.595], [6.209, 0.022, 7.667], [10.109, 0.971, 10.108], [0.701, 8.116, 7.489], [10.209, 9.089, 5.471], [10.418, 4.861, 9.812], [2.05, 8.95, 16.884], [6.171, 10.5, 6.037], [0.667, 1.459, 7.927], [8.124, 5.844, 10.691], [2.319, 9.709, 15.442], [4.144, 7.123, 10.259], [5.818, 1.536, 5.576], [7.659, 10.104, 5.461], [1.819, 3.884, 8.178], [4.148, 8.184, 6.126], [5.887, 1.155, 8.777], [1.2, 8.951, 6.185], [4.926, 4.071, 6.023], [9.696, 1.158, 8.517], [5.078, 9.391, 5.536], [1.266, 2.762, 11.513], [5.576, 3.967, 11.372], [1.77, 10.483, 6.197], [5.759, 2.565, 7.986], [0.597, 9.471, 17.361], [4.288, 2.505, 23.114], [0.287, 9.509, 21.526], [5.683, 5.817, 17.298], [8.922, 4.049, 16.262], [7.685, 9.402, 19.085], [6.954, 7.755, 22.012], [9.188, 0.125, 18.917], [4.29, 6.004, 23.113], [3.144, 0.756, 23.536], [8.245, 6.445, 17.557], [5.586, 7.754, 23.484], [2.571, 4.831, 17.506], [0.29, 6.007, 21.526], [5.538, 9.508, 21.528], [6.845, 2.844, 17.541], [0.335, 4.255, 23.481], [8.063, 2.505, 21.723], [8.066, 6.006, 21.721], [1.899, 6.054, 19.024], [4.098, 1.197, 19.734], [1.622, 7.97, 19.852], [1.819, 4.257, 19.958], [5.473, 5.661, 19.372], [4.499, 2.958, 15.82], [6.851, 0.581, 19.904], [8.394, 4.256, 23.534], [8.698, 6.21, 19.468], [5.535, 2.507, 21.527], [3.146, 7.756, 23.535], [7.241, 4.64, 19.83], [6.861, 7.448, 19.78], [0.284, 2.504, 21.523], [9.539, 2.504, 23.11], [3.143, 4.256, 23.539], [7.165, 2.81, 14.874], [5.585, 4.254, 23.483], [9.542, 9.504, 23.114], [7.267, 9.291, 17.131], [9.539, 6.004, 23.111], [0.338, 0.756, 23.483], [2.594, 3.808, 15.749], [1.702, 4.256, 22.01], [2.816, 9.506, 21.724], [3.689, 0.81, 16.234], [5.538, 6.005, 21.526], [9.339, 3.764, 13.691], [6.463, 5.515, 14.738], [1.645, 0.641, 19.852], [8.396, 0.757, 23.538], [4.29, 9.506, 23.113], [6.952, 0.756, 22.012], [9.292, 8.134, 19.601], [0.281, 9.624, 19.361], [9.902, 5.718, 16.428], [8.89, 6.672, 14.936], [2.813, 2.506, 21.725], [2.817, 6.004, 21.724], [5.804, 2.108, 19.136], [5.586, 0.757, 23.485], [1.702, 0.755, 22.009], [4.538, 6.346, 13.631], [3.844, 6.714, 19.01], [8.065, 9.506, 21.73], [1.704, 7.756, 22.01], [5.276, 0.927, 17.534], [8.395, 7.753, 23.538], [0.337, 7.757, 23.482], [6.952, 4.256, 22.01], [4.554, 3.793, 19.254], [6.072, 4.05, 16.155], [2.702, 2.536, 19.296], [10.448, 5.737, 18.454], [2.228, 1.896, 14.948], [5.443, 9.82, 13.324], [6.929, 0.847, 16.129], [3.434, 9.862, 19.686], [3.98, 9.359, 11.482], [7.997, 5.439, 13.187], [5.556, 7.954, 14.108], [2.062, 7.345, 16.978], [0.874, 4.879, 15.344], [0.667, 0.529, 14.677], [2.289, 0.676, 10.713], [7.019, 7.337, 15.99], [5.159, 0.236, 15.01], [3.755, 6.351, 16.981], [9.319, 1.509, 15.372], [2.51, 2.191, 17.396], [0.565, 4.791, 13.425]]}, "structure_after_r2SCAN": {"cell_angstrom": [10.5, 10.5, 29.0], "elements": "Si O Si O O Si Si O Si O O O O Si O Si O O O O Si O Si O O Si Si Si O O O O Si O O Si O O O Si O O O Si O Si O O O O O O O Si Si O O O O O O O Si Si Si O Si O O Si O O O Hf O O O Hf Hf O Hf O O O O O O O O O O Hf O O O Hf O O O Hf O O O O O Hf O O O Hf O Hf O Hf Hf O Hf O O O O O Hf Hf O Hf Hf O O O Hf O Hf Hf O O Hf O O O Hf O Hf Hf O O Mg Dy Mg O Dy O O O Dy O Dy O Mg O O Mg", "tags": "000011000110111111111010000111101010110101001101010011001110000000001100122111212212122122211111112122112221221221221211122211112212211221222111111111111111111111", "positions_angstrom": [[4.75, 7.036, 8.808], [2.42, 5.132, 6.063], [0.911, 1.338, 6.328], [9.968, 1.146, 5.558], [6.992, 0.327, 12.777], [7.127, 5.502, 9.384], [4.015, 5.354, 6.44], [6.361, 6.863, 9.018], [9.177, 10.267, 5.992], [10.06, 7.489, 9.796], [4.792, 1.087, 11.861], [8.077, 5.046, 8.161], [2.893, 10.071, 17.652], [3.771, 0.442, 10.766], [6.048, 4.424, 9.908], [9.72, 6.136, 10.633], [2.33, 4.948, 10.67], [2.307, 4.452, 13.263], [4.398, 0.723, 9.314], [1.886, 8.574, 10.099], [1.458, 4.943, 9.343], [4.184, 5.686, 8.049], [3.09, 8.082, 11.101], [8.884, 2.545, 8.273], [4.571, 6.675, 5.652], [6.017, 2.934, 6.415], [1.333, 4.062, 6.656], [6.447, 1.355, 11.717], [2.891, 7.312, 12.477], [5.61, 5.439, 12.258], [3.568, 5.79, 15.181], [9.097, 10.41, 7.632], [0.758, 1.258, 11.246], [2.568, 8.235, 5.671], [4.038, 3.412, 11.487], [8.727, 3.839, 7.3], [10.01, 6.169, 12.2], [6.823, 1.149, 10.102], [7.56, 3.459, 6.211], [2.496, 3.817, 11.812], [10.188, 4.301, 6.663], [6.582, 2.969, 11.962], [1.618, 2.688, 5.822], [0.97, 7.788, 9.024], [1.723, 6.395, 8.74], [8.44, 3.319, 14.974], [4.386, 8.223, 7.748], [0.312, 0.582, 12.601], [6.209, 0.022, 7.667], [10.072, 1.008, 10.105], [0.701, 8.116, 7.489], [10.209, 9.089, 5.471], [10.394, 4.888, 9.821], [1.704, 9.348, 16.792], [6.171, 10.5, 6.037], [0.667, 1.459, 7.927], [8.089, 5.877, 10.668], [2.046, 10.039, 15.343], [4.122, 7.191, 10.243], [5.818, 1.536, 5.576], [7.659, 10.104, 5.461], [1.819, 3.884, 8.178], [4.148, 8.184, 6.126], [5.887, 1.155, 8.777], [1.2, 8.951, 6.185], [4.926, 4.071, 6.023], [9.696, 1.158, 8.517], [5.078, 9.391, 5.536], [1.202, 2.837, 11.534], [5.516, 4.064, 11.406], [1.77, 10.483, 6.197], [5.759, 2.565, 7.986], [0.253, 9.959, 17.197], [3.844, 3.005, 22.994], [-0.156, 10.009, 21.405], [5.326, 6.256, 17.181], [8.627, 4.409, 16.179], [7.276, 9.865, 19.001], [6.51, 8.255, 21.891], [8.777, 0.58, 18.732], [3.846, 6.504, 22.993], [2.701, 1.256, 23.416], [7.906, 6.795, 17.461], [5.143, 8.254, 23.363], [2.183, 5.245, 17.427], [-0.154, 6.507, 21.405], [5.094, 10.008, 21.407], [6.444, 3.276, 17.452], [-0.109, 4.755, 23.36], [7.62, 3.005, 21.602], [7.622, 6.505, 21.6], [1.531, 6.527, 18.938], [3.678, 1.672, 19.652], [1.221, 8.462, 19.728], [1.394, 4.733, 19.853], [5.098, 6.142, 19.246], [4.154, 3.262, 15.685], [6.464, 1.07, 19.795], [7.95, 4.755, 23.413], [8.344, 6.669, 19.377], [5.091, 3.006, 21.407], [2.702, 8.256, 23.415], [6.846, 5.126, 19.723], [6.457, 7.926, 19.652], [-0.159, 3.004, 21.402], [9.095, 3.004, 22.99], [2.699, 4.756, 23.418], [6.818, 3.186, 14.83], [5.141, 4.754, 23.363], [9.098, 10.004, 22.994], [6.899, 9.68, 17.051], [9.095, 6.504, 22.99], [-0.106, 1.256, 23.362], [2.251, 4.115, 15.73], [1.259, 4.755, 21.889], [2.372, 10.006, 21.603], [3.362, 1.166, 16.14], [5.094, 6.505, 21.406], [9.039, 4.028, 13.626], [6.234, 5.855, 14.669], [1.208, 1.136, 19.724], [7.952, 1.257, 23.418], [3.846, 10.006, 22.992], [6.509, 1.255, 21.892], [8.895, 8.611, 19.471], [-0.126, 10.11, 19.213], [9.61, 6.078, 16.348], [8.623, 7.068, 14.873], [2.369, 3.006, 21.604], [2.373, 6.504, 21.603], [5.375, 2.57, 19.047], [5.142, 1.257, 23.364], [1.258, 1.255, 21.888], [4.409, 6.516, 13.593], [3.465, 7.18, 18.87], [7.621, 10.006, 21.609], [1.26, 8.255, 21.889], [4.902, 1.322, 17.475], [7.952, 8.252, 23.417], [-0.107, 8.257, 23.361], [6.508, 4.755, 21.889], [4.162, 4.276, 19.143], [5.674, 4.437, 16.059], [2.284, 3.014, 19.208], [10.094, 6.203, 18.368], [1.787, 2.214, 14.934], [5.206, 10.051, 13.343], [6.591, 1.241, 16.105], [3.038, 10.331, 19.607], [3.918, 9.444, 11.424], [7.858, 5.81, 13.164], [5.272, 8.208, 14.07], [1.653, 7.742, 16.883], [0.558, 5.193, 15.249], [0.284, 0.772, 14.708], [2.216, 0.758, 10.694], [6.717, 7.725, 15.925], [4.861, 0.563, 14.959], [3.37, 6.751, 16.856], [8.932, 1.829, 15.335], [2.215, 2.605, 17.315], [0.364, 4.869, 13.363]]}, "notes_on_the_results": {"known_limit": "Where our DFT code holds a lanthanide's 4f shell in the core, it uses pslibrary's PAW files with an added f projector. That projector was set by agreement with VASP, so a repeat in VASP isn't wholly independent. "}, "run_times": ["melt and quench of 2 cells with the learned potential PET-MAD, 64 runs (162 atoms): 2,444 to 7,464 s each on 4 vCPUs (AMD EPYC, Intel Xeon).", "r²SCAN relaxation in our DFT code, 128 runs (162 atoms): 111 to 1,557 s each on 16 vCPUs (AMD EPYC, Intel Xeon).", "HSE06 single point in our DFT code, 4 runs (162 atoms): 434 to 1,188 s each on 16 vCPUs (AMD EPYC, Intel Xeon)."]}